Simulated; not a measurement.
{"formula": "Cs3Fe2S4", "space_group": "Pnma", "property": "lattice thermal conductivity", "of": {"temperature_K": 600}, "method": {"name": "the phonons' Boltzmann equation with three-phonon, four-phonon and isotope scattering but none by spins, and wave-like tunnelling between branches, on forces from r²SCAN+rVV10", "program": "The DFT code, phono3py 4.13 and FourPhonon 1.3, with our own scripts for the force constants", "known_error": "In our tests near 300 K, some in PBEsol, crystals that were too anharmonic for this method or had imaginary modes came out at 0.3 to 4 times the measured value."}, "notes": ["The crystal is taken as perfectly ordered, and any mixing of its elements on one kind of site, as in a solid solution, would usually lower the conductivity, and greatly if their masses differ widely.", "The forces are those of the antiferromagnetic state that was calculated, at 0 K. Heat that the spins carry is left out, and so is their scattering of phonons. That scattering would lower the lattice's part, above all where the spins are disordered. In our test at 300 K, MnF₂, MnO and MnTe, and NiO and Fe₂O₃ with a U, came out at 0.7 to 1.4 times their measured conductivities, but Cr₂O₃ at 3.4 times.", "An element's sites are numbered in the order in which the structure lists them.", "Wavevectors q are in the reciprocal axes of the conventional cell.", "The remaining notes are on the crystal's structure and ground state.", "Without a U, the gap in r²SCAN+rVV10 of a compound with moments on an open d shell can be several times too narrow.", "r²SCAN+rVV10 can choose the wrong magnetic order, or give one to a crystal that really has none."], "caution": "Some of these results are doubtful; see the notes after them.", "values": {"conductivity_W_per_m_K": null}, "structure": {"cell": {"a": 7.499, "b": 10.987, "c": 12.93}, "sites": [["Cs", "4c", 0.0113, 0.25, 0.0561], ["Cs", "8d", 0.1045, 0.0294, 0.7868], ["Fe", "8d", 0.0097, 0.6285, 0.5074], ["S", "4c", 0.0431, 0.25, 0.3498], ["S", "4c", 0.3981, 0.25, 0.8719], ["S", "8d", 0.2299, 0.0133, 0.5363]], "relaxed_in": "r²SCAN+rVV10", "starting_structure": "a calculated one from the Materials Project"}, "ground_state": {"method": "r²SCAN+rVV10", "program": "dft", "energy_above_hull_meV_per_atom": 0, "magnetic_order": "antiferromagnetic"}, "notes_on_the_results": {"notes": ["The conductivity isn't settled, since in displacements as large as thermal motion's at 600 K the cubic forces are 33.3% of the harmonic ones, and we trust force constants of the lattice at rest only up to 30%. Its phonons' widths are on average 7.6% of their frequencies. The fitted force constants give no imaginary phonon.", "The solution itself came to 0.36 W/(m K), as a mean over directions. That and the figures below may be far off, and count as no values. In our tests, crystals that were too anharmonic mostly came out at 0.4 to 0.9 times their measured conductivities, but CuI at 4 times. The force constants were fitted to the forces in 40 randomly displaced supercells, with Born charges found by perturbation theory with PBEsol+U, on the crystal as relaxed in that, with a U of 3.5 eV on Fe.", "By direction, the solution came to 0.30 W/(m K) along a, 0.52 along b and 0.25 along c.", "The heat capacity is 1.38 MJ/(m³ K). In displacements as large as classical thermal motion's, the cubic forces are 33% of the harmonic ones. The strongest bonds set that figure, which says little of a loosely held atom. Over all the modes, most of which carry little heat, the phonons' widths are on average 7.6% of their frequencies. Four-phonon collisions make 20% of the scattering of those that carry the heat.", "Half of the heat is carried by phonons below 40 cm⁻¹, and nine tenths below 167, in a spectrum that reaches 364 and whose widest gap runs from 203 to 248. Half is carried by free paths of over 1.6 nm, in modes that hold 2.6% of the heat capacity. Half is carried by phonons that are faster than 1.4 km/s, and half by those that live longer than 1.7 ps. These medians follow whichever modes still carry the heat, so more scattering can raise them. Those figures are of the mean over directions. In the worst one, half of the heat is carried by modes that hold 0.22% of the heat capacity, and the carriers' velocities have a median component that way of 1.0 km/s, and their lifetimes a median of 3.6 ps. In the best, those are 3.0%, 1.2 km/s and 0.72 ps.", "By frequency, in steps of 50 cm⁻¹ from zero, the shares of the heat are 57, 15, 13, 11, 0 and 2%, with 3% above 300. By branch, counted from the lowest at each wavevector, the first 6 carry 14, 14, 11, 1, 4 and 2%, and the other 102 together 54%.", "These are the 8 modes with the largest shares of the heat on this mesh of 175 wavevectors, each with its number of equivalent wavevectors, its frequency, speed and lifetime, and their joint share: branch 3 at q = (1/7, 0, 0), ×2, 21 cm⁻¹, 3.1 km/s, 10 ps, 4.5%; branch 3 at q = (0, 0, 1/5), ×2, 17 cm⁻¹, 3.0 km/s, 9.2 ps, 3.0%; branch 1 at q = (1/7, 0, 1/5), ×4, 15 cm⁻¹, 1.9 km/s, 8.9 ps, 2.2%; branch 2 at q = (0, 1/5, 0), ×2, 11 cm⁻¹, 1.8 km/s, 12 ps, 1.8%; branch 2 at q = (0, 0, 1/5), ×2, 10 cm⁻¹, 1.8 km/s, 15 ps, 1.7%; branch 2 at q = (1/7, 1/5, 1/5), ×8, 19 cm⁻¹, 1.7 km/s, 4.3 ps, 1.7%; branch 2 at q = (1/7, 0, 1/5), ×4, 15 cm⁻¹, 1.7 km/s, 7.2 ps, 1.6%; branch 2 at q = (1/7, 0, 0), ×2, 12 cm⁻¹, 1.8 km/s, 10 ps, 1.5%. The modes nearest Γ also stand for the longer waves that the mesh misses, so their shares, and those of the lowest frequencies, depend on the mesh. The four-phonon rates are sampled at random, so the lifetime and share of a mode that is scattered mostly that way can be far off.", "It would be 16% higher without four-phonon scattering, 1% higher with one isotope of each element, and the same by relaxation times, which treat every collision as resisting the flow. Tunnelling between modes gives 44% of it, or 0.16 W/(m K), which is left out of the shares of the heat above. Our own correction for the longest sound waves, which phono3py's mesh samples poorly, gives 7% of the conductivity. In grains of 100 nm, whose walls scatter every phonon, it is 0.35 W/(m K), or 97% as much. That includes 0.16 W/(m K) of tunnelling, which was calculated again with the walls' scattering added to the modes' widths. Of the heat in those grains, tunnelling aside, half is carried below 43 cm⁻¹ and nine tenths below 168, and the lowest three branches carry 36%. With tunnelling, the conductivity within such a grain is 0.29 W/(m K) along a, 0.51 along b and 0.24 along c. Tunnelling isn't calculated again for the mean values without four-phonon scattering and with one isotope of each element, but is held at 0.16 W/(m K).", "By the fitted force constants, the lowest optical mode at Γ is 25 cm⁻¹, with 97% of its kinetic energy on Cs (54% on Cs2 and 43% on Cs1); and the lowest mode of the waves that double the cell, at q = (0, 0, 1/2), is 18 cm⁻¹, moving the atoms mostly along a, with 70% of its kinetic energy on Cs (44% on Cs2 and 26% on Cs1), 16% on S and 14% on Fe. Under 40 cm⁻¹ the fit can be off by tens of cm⁻¹, and can hide a weak instability. A mode can be low because its atoms are heavy, so these shares needn't show which atom is held most loosely.", "At 600 K its phonons are strongly damped. Heat then also shifts their frequencies, which is left out, and can change the value by a third or more.", "A separate calculation of its harmonic spectrum, by frozen waves, found no imaginary mode at its own wavevectors."]}, "run_times": {"this_property": ["Drawing of randomly displaced supercells: 2 s on 4 vCPUs (AMD EPYC).", "r²SCAN+rVV10 single point, 44 runs (spin-polarised): from 49 s (144 atoms, 2 k-points) to 9.8 min (180 atoms, 2×2×2 k-mesh) on 16 vCPUs, summing to 1.9 h.", "PBEsol+U single point (36 atoms, 12 k-points, spin-polarised): 59 s on 4 vCPUs (Intel Xeon).", "PBEsol+U single point (36 atoms, 54 k-points, spin-polarised): 2.0 min on 16 vCPUs (Intel Xeon).", "PBEsol+U relaxation (36 atoms, 12 k-points, spin-polarised, 5 steps): 52 s on 16 vCPUs (Intel Xeon).", "PBEsol+U single point with band energies, 2 runs (36 atoms, 54 k-points, spin-polarised): 1.7 min (bands at 5 k-points) and 2.0 min (bands at 46 k-points) on 16 vCPUs (Intel Xeon).", "PBEsol+U DFPT permittivity and Born charges with their ground state (36 atoms, 16 k-points, further k-points of its own for the field's response, spin-polarised): 3.4 min on 16 vCPUs (Intel Xeon).", "phono3py and FourPhonon, phonon Boltzmann transport with three-phonon scattering and randomly sampled four-phonon processes, after a fit of force constants to given forces (36 atoms, 175 three-phonon q-points): 8.1 min on 16 vCPUs (AMD EPYC).", "Together these used 35 vCPU-hours."]}}